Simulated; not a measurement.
{"formula": "La3IrIn3Ge2", "space_group": "P-62m", "property": "Bader charges", "method": {"name": "r²SCAN, with Bader's analysis of the density", "program": "our DFT code", "known_error": "In our tests on over 100 crystals, our DFT code's and VASP's mean charges of an element differed by 0.01 e in the median, and by about 0.3 e at most, in perchlorates, where our DFT code's match a calculation with all the electrons."}, "notes": ["A Bader charge is not an oxidation state: in a salt it's usually smaller, and in an alloy it also counts how the atoms share the space.", "Our own script averages the atoms' charges, and gives any maximum of the density on a bond between two like atoms of a non-metal or metalloid to those atoms.", "Electrons between the atoms, as in an electride, count as an atom's unless the density has a maximum there.", "The values leave out spin–orbit coupling."], "structure": {"cell": {"a": 7.542, "c": 4.496}, "sites": [["La", "3f", 0.4039, 0, 0], ["Ir", "1a", 0, 0, 0], ["In", "3g", 0.7649, 0, 0.5], ["Ge", "2d", "1/3", "2/3", 0.5]], "relaxed_in": "r²SCAN", "starting_structure": "a calculated one from the Alexandria database"}, "values": {"mean_charges_e": {"La": 1.4, "Ir": -1.61, "In": 0.07, "Ge": -1.39}, "mean_basin_volumes_Å3": {"La": 23.3, "Ir": 26.5, "In": 22.7, "Ge": 28.5}}, "ground_state": {"method": "r²SCAN", "program": "our DFT code", "energy_above_hull_meV_per_atom": 0, "magnetic_order": "none"}, "run_times": {"this_property": ["Our DFT code, r²SCAN single point with Bader charges (9 atoms, 539 k-points): 39 s on 4 vCPUs (AMD EPYC)."]}}